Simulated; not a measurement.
{"formula": "Tb7PtI12", "space_group": "R-3", "property": "effective masses", "method": {"name": "r²SCAN+rVV10 without spin–orbit coupling or phonons, as the bare bands' conductivity masses, averaged over each edge's carriers at 300 K", "program": "Our DFT code and BoltzTraP2 26.3.1", "known_error": "We have no test on magnets or on bands as narrow as its holes', whose masses depend strongly on the functional, and whose real carriers often hop as small polarons."}, "notes": ["A carrier's mass is the harmonic mean over directions.", "The distance to the next band is the least at one k-point, among the states within 0.1 eV of the edge.", "The masses are averaged over magnetic domains.", "Real 4f levels, which are left out, can lie within the gap, and then take the place of a band edge.", "The moments are held in their order, which a real crystal may have lost at 300 K. Another order, even of nearly the same energy, can halve or double a heavy mass.", "The remaining notes are on the crystal's structure and ground state.", "Tb is calculated as trivalent, with its 4f electrons held in the core, so their moment and levels are left out. Its PAW file is pslibrary's, regenerated with an added f projector that was set by agreement with VASP.", "The ground state's values with spin–orbit coupling are our DFT code's without it, plus the changes that VASP finds in r²SCAN, since our DFT code can't add it with our PAW files that hold 4f electrons in the core.", "r²SCAN+rVV10 can choose the wrong magnetic order, or give one to a crystal that really has none."], "caution": "Some of these results are doubtful; see the notes after them.", "values": {"electron_mass_mₑ": 0.86, "electron_masses_by_direction_mₑ": {"in the ab plane": 0.94, "along c": 0.73}, "electron_density_of_states_mass_mₑ": 0.82, "effective_density_of_conduction_states_at_300_K_per_cm3": 1.9e+19, "distance_to_the_next_conduction_band_of_its_spin_eV": 0.1, "hole_mass_mₑ": 5.5, "hole_masses_by_direction_mₑ": {"in the ab plane": 6.3, "along c": 4.4}, "hole_density_of_states_mass_mₑ": 4.5, "effective_density_of_valence_states_at_300_K_per_cm3": 2.4e+20, "distance_to_the_next_valence_band_of_its_spin_eV": 0.21}, "structure": {"cell": {"a": 15.505, "c": 10.515}, "sites": [["Tb", "3a", 0, 0, 0], ["Tb", "18f", 0.0448, 0.1601, 0.3507], ["Pt", "3b", 0, 0, 0.5], ["I", "18f", 0.0187, 0.5869, 0.162], ["I", "18f", 0.0525, 0.1866, 0.8417]], "relaxed_in": "r²SCAN+rVV10", "starting_structure": "a calculated one from the Materials Project"}, "ground_state": {"method": "r²SCAN+rVV10", "program": "our DFT code", "energy_above_hull_meV_per_atom": 6, "magnetic_order_without_4f_moments": "antiferromagnetic"}, "notes_on_the_results": {"notes": ["The gap of these bands, 0.19 eV, is well under HSE06's, 0.45, so their edges may be other states than the real ones, or have other shapes.", "The magnetic cell is twice as large as the crystal's primitive cell. That folds the bands, so the next band can be the same one, brought from another wavevector.", "The remaining notes are on the crystal's structure and ground state.", "The spins lie 9.6 Å or more apart and hardly couple, so they would be paramagnetic at all but the lowest temperatures.", "The ground state's band edges weren't searched for again with spin–orbit coupling, so its gap with that may be too wide.", "In r²SCAN+rVV10, a gap as narrow as this crystal's is often half the real one, or less."]}, "run_times": {"this_property": ["Our DFT code, r²SCAN+rVV10 single point with band energies, 6 runs (40 atoms, 32 k-points, spin-polarised): from 67 s (bands at 1 k-point) to 17 min (bands at 320 k-points) on 16 vCPUs (AMD EPYC), summing to 57 min.", "BoltzTraP2, band interpolation and Boltzmann transport (40 atoms, 20 bands, 466 irreducible k-points): 6 s on 4 vCPUs (AMD EPYC).", "Together these used 15 vCPU-hours."]}}